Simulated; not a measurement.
{"formula": "La6Au2In", "space_group": "Immm", "property": "relaxed structure and formation energy", "method": {"name": "r²SCAN", "program": "our DFT code", "known_error": "On alloys and other crystals with few anions or none in our tests, it missed measured formation enthalpies by 0.05 eV per atom and volumes by 1.5% on average. Its competing phases and elements may have used any of our builds. Put on one zero, their energies agreed within 0.13 meV per atom in nine of ten, but about one magnetic run in fifty ended in another state."}, "notes": ["A learned potential took the relaxation's first steps, and DFT finished it. No distortion of lower symmetry was looked for, except any that an order of spins or orbitals brings, so the crystal may be unstable against one.", "The values with spin–orbit coupling rest on a further run, with no atom moved. All the others leave it out. In our tests on six compounds, our DFT code and VASP differed by 0.01 eV per atom on average in the coupling's effect on the formation energy.", "The hull is built from a list of measured and predicted phases of these elements, in the same method. Most of those were relaxed by a learned potential and then loosely by DFT, which in a few left the potential's cell as it was.", "In our tests the cohesive energies of 22 transition metals missed by 0.4 eV per atom on average, and a compound carries its elements' errors in proportion.", "The states at the Fermi level are averaged over about 0.1 eV.", "A label such as La1 counts that element's sites, in the structure's order.", "The formation energy is relative to double hcp La, fcc Au and tetragonal In.", "Our list of phases has no other structure of this formula, so none was compared."], "structure": {"cell": {"a": 9.791, "b": 10.659, "c": 11.331}, "sites": [["La", "8l", 0, 0.3086, 0.2365], ["La", "8m", 0.1953, 0, 0.1685], ["La", "8n", 0.2882, 0.321, 0], ["Au", "4g", 0, 0.1663, 0], ["Au", "4i", 0, 0, 0.3705], ["In", "2b", 0, 0.5, 0.5], ["In", "2d", 0.5, 0, 0.5]], "relaxed_in": "r²SCAN", "before_relaxation": {"source": "a calculated one from the Alexandria database", "space_group": "Immm", "cell": {"a": 9.989, "b": 10.463, "c": 11.137}, "sites": [["La", "8l", 0, 0.3055, 0.2427], ["La", "8m", 0.2045, 0, 0.1723], ["La", "8n", 0.2831, 0.3188, 0], ["Au", "4g", 0, 0.156, 0], ["Au", "4i", 0, 0, 0.3694], ["In", "2b", 0, 0.5, 0.5], ["In", "2d", 0.5, 0, 0.5]]}}, "values": {"formation_energy_eV_per_atom": -0.531, "energy_above_hull_meV_per_atom": 55, "cohesive_energy_eV_per_atom": 4.18, "band_gap_eV": 0.0, "states_at_fermi_level_per_eV_per_atom": 1.24, "unenhanced_sommerfeld_coefficient_mJ_per_K2_per_mol_of_atoms": 2.92, "density_g_per_cm3": 7.54, "volume_Å3_per_atom": 32.85, "magnetic_order": "none", "formation_energy_with_spin_orbit_eV_per_atom": -0.552, "band_gap_with_spin_orbit_eV": 0.0, "states_at_fermi_level_with_spin_orbit_per_eV_per_atom": 1.2, "dimensions_of_bonding": 3, "is_polar": false, "nearest_neighbours_Å": {"Au–Au": 2.93, "La–Au": 2.98, "La–In": 3.37}, "neighbours": {"La1": "2 Au at 3.08 and 3.62 Å, 2 In at 3.37 and 3.62 Å and 8 La (2 at 3.77, 2 at 3.88 and 4 at 3.89 Å)", "La2": "3 Au (1 at 2.98 and 2 at 3.23 Å), 1 In at 3.54 Å and 8 La at 3.77 to 4.02 Å", "La3": "3 Au (2 at 3.18 and 1 at 3.27 Å), 2 In at 3.41 and 4.00 Å and 7 La (1 at 3.82, 4 at 3.89 and 2 at 4.02 Å)", "Au1": "8 La (2 at 3.08, 4 at 3.23 and 2 at 3.27 Å), 1 Au at 3.55 Å and 1 In at 3.56 Å", "Au2": "1 Au at 2.93 Å and 8 La (2 at 2.98, 4 at 3.18 and 2 at 3.62 Å)", "In1": "12 La (4 at 3.54, 4 at 3.62 and 4 at 4.00 Å) [icosahedron]", "In2": "8 La (4 at 3.37 and 4 at 3.41 Å) and 2 Au at 3.56 Å"}, "lowest_mixture_of_other_formulas": [{"formula": "La2Au", "space_group": "Pnma", "share_of_atoms": 0.667, "formation_energy_eV_per_atom": -0.632, "structure_is_from": "the Materials Project"}, {"formula": "La5In3", "space_group": "I4/mcm", "share_of_atoms": 0.222, "formation_energy_eV_per_atom": -0.547, "structure_is_by_analogy": true}, {"formula": "La3In", "space_group": "P6_3/mmc", "share_of_atoms": 0.111, "formation_energy_eV_per_atom": -0.392, "structure_is_by_analogy": true}], "energy_above_that_mixture_meV_per_atom": 55}, "notes_on_the_results": {"notes": ["The La₃In in the mixture lies 6 meV per atom below a measured form, which is in space group Pm-3m (COD 1538828).", "No lower state came from starting with parallel or opposed spins. The first, coarse run had moments, which died in the relaxation."]}, "run_times": {"relaxation_and_ground_state": ["The learned potential PET-MAD, first guess at the structure, which DFT may not use (18 atoms): 10 s on 4 vCPUs (AMD EPYC).", "Our DFT code, r²SCAN single point, 2 runs (18 atoms): 36 s (72 k-points, light settings) and 91 s (16 k-points, spin-polarised) on 4 vCPUs (Intel Xeon).", "Our DFT code, r²SCAN single point, 9 runs (18 atoms): from 15 s to 2.9 min (both of those: 72 k-points, spin-polarised, light settings) on 16 vCPUs, summing to 7.9 min.", "Our DFT code, r²SCAN relaxation, 2 runs (18 atoms, 72 k-points, spin-polarised, 8 steps): 2.5 to 2.8 min each on 16 vCPUs (Intel Xeon).", "Our DFT code, r²SCAN single point with band energies (18 atoms, 96 k-points, bands at 92 k-points): 67 s on 16 vCPUs (Intel Xeon).", "Our DFT code, r²SCAN single point with density of states (18 atoms, 32 k-points, 256-point k-mesh for the density of states): 32 s on 16 vCPUs (Intel Xeon).", "Our DFT code, r²SCAN+SOC single point with density of states (18 atoms, 32 k-points, 256-point k-mesh for the density of states): 3.0 min on 16 vCPUs (Intel Xeon).", "Together these used 4.9 vCPU-hours."]}}